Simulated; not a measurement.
{"series": "Responses to fields and strains: Hf0.5Zr0.5O2 with 2n Er on cation sites and n anion vacancies, in a cell of 32 formula units, stress-free", "what_changes": "the number n", "about": "These values are gathered from the members' own records, and the series may have further members that aren't given here. A pair of members is compared in the methods that have both. The methods disagree on it if two put it in opposite orders, each by more than any stated margin, and it's otherwise too close to tell if one is within that margin. Signs are counted likewise. A percentage is null where the mean size is within the margin. Agreement between methods doesn't show that they're right.", "quantities": [{"quantity": "the polar phase's mean static permittivity", "methods_and_checks": ["DFT, for one domain at 0 K, from structures that the learned potential PET-MAD proposed. Each functional has its own relaxations. Against measurements, the static permittivity of stress-free cells in r²SCAN+rVV10 had errors of −31 to +145% (8 values) in HfO2 and its alloys and −11 to +27% (6 values) in ZrO2 and its alloys."], "members": [{"member": "n = 0 (Hf16Zr16O64)", "r²SCAN+rVV10": 22.9, "r²SCAN": 23.6, "PBEsol": 24.2, "LDA": 22.7, "HSE06": 22.7}, {"member": "n = 1 (Hf15Zr15Er2O63)", "r²SCAN+rVV10": 22.8, "r²SCAN": 23.5, "PBEsol": 24.1, "LDA": 22.7, "HSE06": 22.6}, {"member": "n = 2 (Hf14Zr14Er4O62)", "r²SCAN+rVV10": 24.1, "r²SCAN": 24.6, "PBEsol": 25.7, "LDA": 24.9, "HSE06": 24.0}, {"member": "n = 3 (Hf13Zr13Er6O61)", "note": "In r²SCAN+rVV10, r²SCAN, LDA and HSE06 the polar cell lies 25 to 32% of the way from the pure phase to the antipolar phase or the tetragonal phase, so its piezoelectric constants can be far from an undistorted one's. Of two searches for the stress-free polar phase, before any neutral vacancy was added, the less distorted cell was kept, which lay 25% of the way to another phase or variant. The other, at 38%, was 22 meV per formula unit lower in r²SCAN+rVV10.", "r²SCAN+rVV10": 25.4, "r²SCAN": 25.6, "PBEsol": 26.6, "LDA": 31.3, "HSE06": 24.9}], "agreement": {"margin": 0.2, "all methods": {"on_each_member's_sign": {"agree": 4, "disagree": 0}, "on_each_pair's_order": {"agree": 5, "disagree": 0, "too_close_to_tell": 1}}, "r²SCAN against r²SCAN+rVV10": {"on_each_member's_sign": {"agree": 4, "disagree": 0}, "on_each_pair's_order": {"agree": 5, "disagree": 0, "too_close_to_tell": 1}, "mean_difference": 0.525, "mean_absolute_difference_as_percent_of_the_mean_size": 2.2, "mean_absolute_difference_in_changes_between_members_as_percent_of_their_mean_size": 18.9}, "PBEsol against r²SCAN+rVV10": {"on_each_member's_sign": {"agree": 4, "disagree": 0}, "on_each_pair's_order": {"agree": 5, "disagree": 0, "too_close_to_tell": 1}, "mean_difference": 1.35, "mean_absolute_difference_as_percent_of_the_mean_size": 5.7, "mean_absolute_difference_in_changes_between_members_as_percent_of_their_mean_size": 13.3}, "LDA against r²SCAN+rVV10": {"on_each_member's_sign": {"agree": 4, "disagree": 0}, "on_each_pair's_order": {"agree": 5, "disagree": 0, "too_close_to_tell": 1}, "mean_difference": 1.6, "mean_absolute_difference_as_percent_of_the_mean_size": 7.4, "mean_absolute_difference_in_changes_between_members_as_percent_of_their_mean_size": 213.3}, "HSE06 against r²SCAN+rVV10": {"on_each_member's_sign": {"agree": 4, "disagree": 0}, "on_each_pair's_order": {"agree": 5, "disagree": 0, "too_close_to_tell": 1}, "mean_difference": -0.25, "mean_absolute_difference_as_percent_of_the_mean_size": 1.1, "mean_absolute_difference_in_changes_between_members_as_percent_of_their_mean_size": 13.3}}}, {"quantity": "the polar phase's e33, in C/m²", "methods_and_checks": ["DFT, for one domain at 0 K, from structures that the learned potential PET-MAD proposed. Each functional has its own relaxations. Signs are for an axis along the polarisation, as counted from the fluorite structure. This quantity wasn't checked against measurements in HfO2 or ZrO2."], "members": [{"member": "n = 0 (Hf16Zr16O64)", "r²SCAN+rVV10": -1.52, "r²SCAN": -1.37, "PBEsol": -1.44, "LDA": -1.61, "HSE06": -1.35}, {"member": "n = 1 (Hf15Zr15Er2O63)", "r²SCAN+rVV10": -1.41, "r²SCAN": -1.23, "PBEsol": -1.31, "LDA": -1.5, "HSE06": -1.19}, {"member": "n = 2 (Hf14Zr14Er4O62)", "r²SCAN": -0.54, "LDA": -0.76, "HSE06": -0.44}, {"member": "n = 3 (Hf13Zr13Er6O61)", "note": "In r²SCAN+rVV10, r²SCAN, LDA and HSE06 the polar cell lies 25 to 32% of the way from the pure phase to the antipolar phase or the tetragonal phase, so its piezoelectric constants can be far from an undistorted one's. Of two searches for the stress-free polar phase, before any neutral vacancy was added, the less distorted cell was kept, which lay 25% of the way to another phase or variant. The other, at 38%, was 22 meV per formula unit lower in r²SCAN+rVV10.", "r²SCAN": -0.54, "PBEsol": -0.53, "LDA": 0.25, "HSE06": -0.49}]}, {"quantity": "the polar phase's d33 with its plane clamped, in pm/V", "methods_and_checks": ["DFT, for one domain at 0 K, from structures that the learned potential PET-MAD proposed. Each functional has its own relaxations. Signs are for an axis along the polarisation, as counted from the fluorite structure. This quantity wasn't checked against measurements in HfO2 or ZrO2."], "members": [{"member": "n = 0 (Hf16Zr16O64)", "r²SCAN+rVV10": -3.88, "r²SCAN": -3.48, "PBEsol": -3.82, "LDA": -4.16, "HSE06": -3.32}, {"member": "n = 1 (Hf15Zr15Er2O63)", "r²SCAN+rVV10": -3.74, "r²SCAN": -3.24, "PBEsol": -3.59, "LDA": -3.96, "HSE06": -3.02}, {"member": "n = 2 (Hf14Zr14Er4O62)", "r²SCAN": -1.23, "PBEsol": -1.45, "LDA": -1.79, "HSE06": -0.92}, {"member": "n = 3 (Hf13Zr13Er6O61)", "note": "In r²SCAN+rVV10, r²SCAN, LDA and HSE06 the polar cell lies 25 to 32% of the way from the pure phase to the antipolar phase or the tetragonal phase, so its piezoelectric constants can be far from an undistorted one's. Of two searches for the stress-free polar phase, before any neutral vacancy was added, the less distorted cell was kept, which lay 25% of the way to another phase or variant. The other, at 38%, was 22 meV per formula unit lower in r²SCAN+rVV10.", "r²SCAN": -1.47, "PBEsol": -1.5, "LDA": 0.62, "HSE06": -1.32}]}, {"quantity": "the tetragonal phase's mean static permittivity", "methods_and_checks": ["DFT, for one domain at 0 K, from structures that the learned potential PET-MAD proposed. Each functional has its own relaxations. Against measurements, the static permittivity of stress-free cells in r²SCAN+rVV10 had errors of −31 to +145% (8 values) in HfO2 and its alloys and −11 to +27% (6 values) in ZrO2 and its alloys."], "members": [{"member": "n = 0 (Hf16Zr16O64)", "r²SCAN+rVV10": 60.2, "r²SCAN": 77.3, "PBEsol": 63.4, "LDA": 46.2, "HSE06": 62.9}, {"member": "n = 1 (Hf15Zr15Er2O63)", "r²SCAN+rVV10": 46.4, "r²SCAN": 59.1, "PBEsol": 49.3, "LDA": 38.6, "HSE06": 50.3}, {"member": "n = 2 (Hf14Zr14Er4O62)", "note": "In HSE06 the tetragonal cell has distorted with the cell's own period, and only 76% of the Hf and Zr that could have eight bonds keep them. That can halve its permittivity.", "r²SCAN+rVV10": 30.9, "r²SCAN": 32.6, "PBEsol": 33.0, "LDA": 30.5, "HSE06": 31.6}, {"member": "n = 3 (Hf13Zr13Er6O61)", "note": "In r²SCAN+rVV10 it's nearer to the cubic phase than to the tetragonal one. In every method the tetragonal cell has distorted with the cell's own period, and only 55 to 62% of the Hf and Zr that could have eight bonds keep them. That can halve its permittivity.", "r²SCAN+rVV10": 28.9, "r²SCAN": 30.9, "PBEsol": 31.2, "LDA": 27.7, "HSE06": 29.2}], "agreement": {"margin": 0.5, "all methods": {"on_each_member's_sign": {"agree": 4, "disagree": 0}, "on_each_pair's_order": {"agree": 6, "disagree": 0}}, "r²SCAN against r²SCAN+rVV10": {"on_each_member's_sign": {"agree": 4, "disagree": 0}, "on_each_pair's_order": {"agree": 6, "disagree": 0}, "mean_difference": 8.38, "mean_absolute_difference_as_percent_of_the_mean_size": 20.1, "mean_absolute_difference_in_changes_between_members_as_percent_of_their_mean_size": 52.0}, "PBEsol against r²SCAN+rVV10": {"on_each_member's_sign": {"agree": 4, "disagree": 0}, "on_each_pair's_order": {"agree": 6, "disagree": 0}, "mean_difference": 2.62, "mean_absolute_difference_as_percent_of_the_mean_size": 6.3, "mean_absolute_difference_in_changes_between_members_as_percent_of_their_mean_size": 3.6}, "LDA against r²SCAN+rVV10": {"on_each_member's_sign": {"agree": 4, "disagree": 0}, "on_each_pair's_order": {"agree": 6, "disagree": 0}, "mean_difference": -5.85, "mean_absolute_difference_as_percent_of_the_mean_size": 14.1, "mean_absolute_difference_in_changes_between_members_as_percent_of_their_mean_size": 43.3}, "HSE06 against r²SCAN+rVV10": {"on_each_member's_sign": {"agree": 4, "disagree": 0}, "on_each_pair's_order": {"agree": 6, "disagree": 0}, "mean_difference": 1.9, "mean_absolute_difference_as_percent_of_the_mean_size": 4.6, "mean_absolute_difference_in_changes_between_members_as_percent_of_their_mean_size": 11.7}}}, {"quantity": "the monoclinic phase's mean static permittivity", "methods_and_checks": ["DFT, for one domain at 0 K, from structures that the learned potential PET-MAD proposed. Each functional has its own relaxations. Against measurements, the static permittivity of stress-free cells in r²SCAN+rVV10 had errors of −31 to +145% (8 values) in HfO2 and its alloys and −11 to +27% (6 values) in ZrO2 and its alloys."], "members": [{"member": "n = 0 (Hf16Zr16O64)", "r²SCAN+rVV10": 18.5, "r²SCAN": 18.8, "PBEsol": 19.4, "LDA": 18.5, "HSE06": 18.1}, {"member": "n = 1 (Hf15Zr15Er2O63)", "r²SCAN+rVV10": 18.1, "r²SCAN": 18.5, "PBEsol": 19.0, "LDA": 18.0, "HSE06": 17.8}, {"member": "n = 2 (Hf14Zr14Er4O62)", "r²SCAN+rVV10": 18.1, "r²SCAN": 18.5, "PBEsol": 18.9, "LDA": 18.0, "HSE06": 17.8}, {"member": "n = 3 (Hf13Zr13Er6O61)", "r²SCAN+rVV10": 17.5, "r²SCAN": 17.9, "PBEsol": 18.3, "LDA": 17.4, "HSE06": 17.3}], "agreement": {"margin": 0.2, "all methods": {"on_each_member's_sign": {"agree": 4, "disagree": 0}, "on_each_pair's_order": {"agree": 5, "disagree": 0, "too_close_to_tell": 1}}, "r²SCAN against r²SCAN+rVV10": {"on_each_member's_sign": {"agree": 4, "disagree": 0}, "on_each_pair's_order": {"agree": 5, "disagree": 0, "too_close_to_tell": 1}, "mean_difference": 0.375, "mean_absolute_difference_as_percent_of_the_mean_size": 2.1, "mean_absolute_difference_in_changes_between_members_as_percent_of_their_mean_size": 10.0}, "PBEsol against r²SCAN+rVV10": {"on_each_member's_sign": {"agree": 4, "disagree": 0}, "on_each_pair's_order": {"agree": 5, "disagree": 0, "too_close_to_tell": 1}, "mean_difference": 0.85, "mean_absolute_difference_as_percent_of_the_mean_size": 4.7, "mean_absolute_difference_in_changes_between_members_as_percent_of_their_mean_size": 13.3}, "LDA against r²SCAN+rVV10": {"on_each_member's_sign": {"agree": 4, "disagree": 0}, "on_each_pair's_order": {"agree": 5, "disagree": 0, "too_close_to_tell": 1}, "mean_difference": -0.075, "mean_absolute_difference_as_percent_of_the_mean_size": 0.4, "mean_absolute_difference_in_changes_between_members_as_percent_of_their_mean_size": 10.0}, "HSE06 against r²SCAN+rVV10": {"on_each_member's_sign": {"agree": 4, "disagree": 0}, "on_each_pair's_order": {"agree": 5, "disagree": 0, "too_close_to_tell": 1}, "mean_difference": -0.3, "mean_absolute_difference_in_changes_between_members_as_percent_of_their_mean_size": 20.0}}}]}